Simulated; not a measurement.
{"formula": "YC2", "space_group": "I4/mmm", "property": "dilute substitutional solute", "of": {"solute": "Ta", "on_the_site_of": "Y"}, "method": {"name": "r²SCAN supercell, relaxed in a fixed cell and corrected for its strain", "program": "dft", "known_error": "In pure non-magnetic metals, plain r²SCAN missed 22 measured heats of solution by 0.13 eV on average and up to 0.5, 32 changes of volume by 0.6 Å³ and up to 3.8, with transition metals' the worst, and 18 bindings with a vacancy by 0.07 eV and up to 0.2, and all three heats at saturation were 0.3 to 0.7 eV too high; no compound was checked."}, "notes": ["One atom of Ta took the place of one of Y in a supercell of 48 atoms that repeats every 9.6 Å, and the atoms were relaxed in the fixed cell.", "The remaining notes are on the crystal's structure and ground state.", "A real form can lie above another if it is made at high pressure or temperature. DFT can also misrank two forms, as r²SCAN puts rutile above anatase, and hcp Co above bcc."], "caution": "Some of these results are doubtful; see the notes after them.", "structure": {"cell": {"a": 3.676, "c": 6.186}, "sites": [["Y", "2a", 0, 0, 0], ["C", "4e", 0, 0, 0.3955]], "relaxed_in": "r²SCAN", "starting_structure": "a measured one from the Crystallography Open Database"}, "values": {"replaces": "Y", "heat_of_solution_from_its_element_eV": 1.91, "chemical_potential_of_the_replaced_atom_for_that_heat_from_its_element_eV": -1.24, "heat_of_solution_at_saturation_eV": 3.29, "change_of_volume_Å3_per_solute_atom": -10.5, "solute_moment_μB": 0.2, "strongest_binding_with_a_neighbouring_vacancy_that_is_not_rare_at_that_chemical_potential_eV": 1.31, "that_vacancy_is_of": "C"}, "ground_state": {"method": "r²SCAN", "program": "dft", "energy_above_hull_meV_per_atom": 53, "magnetic_order": "none"}, "notes_on_the_results": {"notes": ["Its heat of solution on Y is 1.91 eV, counted from bcc Ta (space group Im-3m). By these energies the host lies above a mixture of other phases, and so can't grow in equilibrium. The conditions that those would set stand in for its growth, with a chemical potential, counted from the element at 0 K, of −1.24 eV for Y. At saturation the heat on Y is 3.29 eV, with chemical potentials, counted from the elements at 0 K, of −1.38 eV for Ta and −1.24 eV for Y, in equilibrium with elemental C, solid Y₄C₇ from the Materials Project and solid YTa₂C₃ from our own calculations. That heat depends on how stable solid YTa₂C₃ really is, for which only a predicted structure was used. The higher the heat at saturation, the less dissolves there. The other elements' sites weren't calculated, and may be cheaper. The host lies 53 meV per atom above its competing phases of other formulas, and is taken as level with them for the chemical potentials, which is a convention: setting them by the host and some of those phases could move a heat by many times that much.", "Relaxing moves the nearest atoms: 10 C by 0.16 Å inwards on average. The Ta stays on the site, and as nearest neighbours has 10 C at 2.22 to 2.54 Å. By the cell's stress and the host's bulk modulus, each atom of Ta would shrink the crystal by 10.5 Å³, or 75% of a mean atom's volume. For the fixed cell's strain, 0.05 eV has been taken off its energy there. For a large misfit, larger cells changed the heats by up to 0.2 eV in our three tests, and may change them by more. The Ta has a moment of 0.22 μB. A real solute's may fluctuate or be screened, which this calculation can't show, and its size and heat depend on it. The cell has a net moment of 0.51 μB, along the solute's.", "Its binding energy with a vacancy of C at 2.68 Å is 1.31 eV, so they attract. There the Ta, which is on Y, moves 0.40 Å towards the empty site. With other neighbours it is 1.87 eV for Y at 4.04 Å, 0.17 eV for Y at 3.68 Å and −0.23 eV for C at 2.45 Å. Each is counted from the solute and the vacancy in cells of their own, with every cell corrected for its strain. A lone vacancy takes 0.47 eV on C and 3.48 eV on Y, in the growth for which the heat of solution is given. A kind that takes over 0.3 eV more than the cheapest is rare, and its binding doesn't count. The binding of 1.31 eV is counted from cells with net moments of 0.0 μB for the pair, 0.0 for the lone vacancy and 0.5 for the lone Ta, which the real crystal may lack.", "A vacancy of C at 2.68 Å gains 1.31 eV beside the Ta, and alone takes only 0.47 eV in the growth for which the heat of solution is given. So by these energies the Ta would make its own vacancy, and dissolve more cheaply than the heat of solution says, which is for the lone atom.", "No site between the atoms was calculated. Each cell was relaxed again after the Ta, or a lone vacancy's neighbour, had been pushed 0.3 Å off its place, so that no symmetry could hold it. That lowered the cell's energy by 0.06 eV for the pair with a vacancy of Y at 4.04 Å, and the results above are for that form. A lower form may still have been missed. Zero-point motion and the entropy of vibrations are left out.", "The remaining notes are on the crystal's structure and ground state.", "Another structure of this formula, one from OQMD in space group C2/m, lies 20 meV per atom below the crystal."]}, "run_times": {"this_property": ["Choice of a supercell: 2 s on 16 vCPUs (AMD EPYC).", "r²SCAN single point (3 atoms, 3,456 k-points): 6 s on 4 vCPUs (AMD EPYC).", "r²SCAN single point, 2 runs (3 atoms, 3,456 k-points): 8 to 9 s each on 4 vCPUs (AMD EPYC).", "r²SCAN single point, 14 runs: from 12 s (48 atoms, 3×3×3 k-mesh, spin-polarised) to 98 s (47 atoms, 6×6×6 k-mesh) on 16 vCPUs, summing to 9.6 min.", "r²SCAN relaxation in a fixed cell, 22 runs (3×3×3 k-mesh): from 10 s (48 atoms, 5 steps) to 81 s (48 atoms, spin-polarised, 7 steps) on 16 vCPUs, summing to 11 min.", "r²SCAN relaxation in a fixed cell (47 atoms, 3×3×3 k-mesh, 7 steps): 21 s on 16 vCPUs (AMD EPYC).", "Together these used 5.5 vCPU-hours.", "Its runs, timed or not, include those on the perfect crystal, but not any shared ones behind its elements' energies and its competing phases."]}}